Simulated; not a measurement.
{"formula": "Li5Au2Tl", "space_group": "I4/mmm", "property": "relaxed structure and formation energy", "method": {"name": "r²SCAN", "program": "dft", "known_error": "On alloys and other crystals with few anions or none in our tests, it missed measured formation enthalpies by 0.05 eV per atom and volumes by 1.5% on average. Its competing phases and elements may have used any of our builds. Put on one zero, their energies agreed within 0.13 meV per atom in nine of ten, but about one magnetic run in fifty ended in another state."}, "notes": ["A learned potential took the relaxation's first steps, and DFT finished it. No distortion of lower symmetry was looked for, except any that an order of spins or orbitals brings, so the crystal may be unstable against one.", "The values with spin–orbit coupling rest on a further run, with no atom moved. All the others leave it out.", "The hull is built from a list of measured and predicted phases of these elements, in the same method. Most of those were relaxed by a learned potential and then loosely by DFT, which in a few left the potential's cell as it was.", "In our tests the cohesive energies of 22 transition metals missed by 0.4 eV per atom on average, and a compound carries its elements' errors in proportion.", "Without spin–orbit coupling, which lowers free atoms of Tl, Pb, Bi and Po, the cohesive energy is too high.", "The states at the Fermi level are averaged over about 0.1 eV.", "A label such as Li1 counts that element's sites, in the structure's order.", "The formation energy is relative to bcc Li, fcc Au and hcp Tl.", "Our list of phases has no other structure of this formula, so none was compared."], "structure": {"cell": {"a": 4.311, "c": 14.401}, "sites": [["Li", "2a", 0, 0, 0], ["Li", "8g", 0, 0.5, 0.1419], ["Au", "4e", 0, 0, 0.2486], ["Tl", "2b", 0, 0, 0.5]], "relaxed_in": "r²SCAN", "before_relaxation": {"source": "a calculated one from the Alexandria database", "space_group": "I4/mmm", "cell": {"a": 4.354, "c": 14.531}, "sites": [["Li", "2a", 0, 0, 0], ["Li", "8g", 0, 0.5, 0.1426], ["Au", "4e", 0, 0, 0.2489], ["Tl", "2b", 0, 0, 0.5]]}}, "values": {"formation_energy_eV_per_atom": -0.399, "energy_above_hull_meV_per_atom": 16, "cohesive_energy_eV_per_atom": 2.5, "band_gap_eV": 0.0, "states_at_fermi_level_per_eV_per_atom": 0.33, "unenhanced_sommerfeld_coefficient_mJ_per_K2_per_mol_of_atoms": 0.77, "density_g_per_cm3": 7.86, "volume_Å3_per_atom": 16.72, "magnetic_order": "none", "formation_energy_with_spin_orbit_eV_per_atom": -0.408, "band_gap_with_spin_orbit_eV": 0.0, "states_at_fermi_level_with_spin_orbit_per_eV_per_atom": 0.32, "dimensions_of_bonding": 3, "is_polar": false, "nearest_neighbours_Å": {"Li–Au": 2.65, "Li–Li": 2.97, "Li–Tl": 2.97}, "neighbours": {"Li1": "8 Li at 2.97 Å and 4 Tl at 3.05 Å [cuboctahedron]", "Li2": "4 Au (2 at 2.65 and 2 at 2.67 Å), 7 Li (2 at 2.97, 4 at 3.05 and 1 at 3.11 Å) and 2 Tl at 2.97 Å", "Au": "8 Li (4 at 2.65 and 4 at 2.67 Å) and 4 Au at 3.05 Å [distorted cuboctahedron]", "Tl": "12 Li (8 at 2.97 and 4 at 3.05 Å) [cuboctahedron]"}, "shortest_distances_of_other_pairs_Å": {"Au–Tl": 3.62}, "lowest_mixture_of_other_formulas": [{"formula": "Li2Tl", "space_group": "Cmcm", "share_of_atoms": 0.375, "formation_energy_eV_per_atom": -0.276, "structure_is_from": "the Materials Project"}, {"formula": "Li5Au3", "space_group": "R32", "share_of_atoms": 0.333, "formation_energy_eV_per_atom": -0.485, "structure_is_from": "OQMD"}, {"formula": "Li4Au3", "space_group": "Immm", "share_of_atoms": 0.292, "formation_energy_eV_per_atom": -0.512, "structure_is_from": "OQMD"}], "energy_above_that_mixture_meV_per_atom": 16}, "notes_on_the_results": {"notes": ["The relaxed crystal is itself among the listed phases, one from Alexandria.", "No moments survive from a start with parallel spins."]}, "run_times": {"relaxation_and_ground_state": ["The learned potential PET-MAD, first guess at the structure, which DFT may not use (8 atoms): 10 s on 4 vCPUs (AMD EPYC).", "r²SCAN single point, 4 runs (8 atoms): from 6 s (243 k-points, light settings) to 13 s (800 k-points) on 4 vCPUs (Intel Xeon), summing to 37 s.", "r²SCAN relaxation (8 atoms, 288 k-points, 6 steps): 12 s on 4 vCPUs (Intel Xeon).", "r²SCAN relaxation (8 atoms, 800 k-points, 6 steps): 9 s on 16 vCPUs (Intel Xeon).", "r²SCAN single point with band energies (8 atoms, 400 k-points, bands at 172 k-points): 16 s on 4 vCPUs (Intel Xeon).", "r²SCAN single point with density of states (8 atoms, 147 k-points, 1,176-point k-mesh for the density of states): 11 s on 4 vCPUs (Intel Xeon).", "r²SCAN+SOC single point with density of states (8 atoms, 147 k-points, 1,176-point k-mesh for the density of states): 7 s on 16 vCPUs (AMD EPYC).", "Together these used 10 vCPU-minutes."]}}